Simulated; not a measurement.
{"formula": "Ti4Co9", "space_group": "R-3m", "property": "relaxed structure and formation energy", "method": {"name": "r²SCAN", "program": "dft", "known_error": "On magnetic metals in our tests, it missed measured formation enthalpies by 0.08 eV per atom and volumes by 2% on average. Its competing phases and elements may have used any of our builds. Put on one zero, their energies agreed within 0.13 meV per atom in nine of ten, but about one magnetic run in fifty ended in another state."}, "notes": ["A learned potential took the relaxation's first steps, and DFT finished it. No distortion of lower symmetry was looked for, except any that an order of spins or orbitals brings, so the crystal may be unstable against one.", "The hull is built from a list of measured and predicted phases of these elements, in the same method. Most of those were relaxed by a learned potential and then loosely by DFT, which in a few left the potential's cell as it was.", "In our tests the cohesive energies of 22 transition metals missed by 0.4 eV per atom on average, and a compound carries its elements' errors in proportion.", "The states at the Fermi level are averaged over about 0.1 eV.", "A label such as Ti1 counts that element's sites, in the structure's order.", "The formation energy is relative to ω-Ti (lower in r²SCAN than its usual form) and ferromagnetic fcc Co (lower in r²SCAN than its usual form).", "Our list of phases has no other structure of this formula, so none was compared.", "r²SCAN puts the magnetic metals Cr, Fe and Co too low in energy beside many of their compounds, so one that has been made can seem unstable, most of all where that element is among its competing phases. In our tests, the formation energies of CoSb, Co₂P, Zr₂Co, HfCo₂, FeGe, FeSi and Cr₃Si lay about 0.1 to 0.2 eV per atom above measured ones, but those of Pt's alloys with Cr or Fe (CrPt₃, FePt, FePt₃ and Fe₃Pt) lay about as far below.", "r²SCAN can give a metal moments that are too large, or that the real one lacks, and can choose the wrong order."], "structure": {"cell": {"a": 4.703, "c": 25.193}, "sites": [["Ti", "6c", 0, 0, 0.1659], ["Ti", "6c", 0, 0, 0.3551], ["Co", "3a", 0, 0, 0], ["Co", "6c", 0, 0, 0.4537], ["Co", "18h", 0.1644, 0.8356, 0.7436]], "relaxed_in": "r²SCAN", "before_relaxation": {"source": "a calculated one from the Open Quantum Materials Database", "space_group": "R-3m", "cell": {"a": 4.696, "c": 24.668}, "sites": [["Ti", "6c", 0, 0, 0.1643], ["Ti", "6c", 0, 0, 0.3555], ["Co", "3a", 0, 0, 0], ["Co", "6c", 0, 0, 0.4537], ["Co", "18h", 0.1636, 0.8364, 0.7443]]}}, "values": {"formation_energy_eV_per_atom": -0.171, "energy_above_hull_meV_per_atom": 80, "cohesive_energy_eV_per_atom": 4.88, "band_gap_eV": 0.0, "states_at_fermi_level_per_eV_per_atom": 1.18, "unenhanced_sommerfeld_coefficient_mJ_per_K2_per_mol_of_atoms": 2.77, "density_g_per_cm3": 7.45, "volume_Å3_per_atom": 12.37, "magnetic_order": "ferrimagnetic", "kind_of_order_is_decided_in_this_method": true, "net_moment_μB_per_formula_unit": 10.88, "dimensions_of_bonding": 3, "is_polar": false, "nearest_neighbours_Å": {"Co–Co": 2.32, "Ti–Co": 2.48}, "neighbours": {"Ti1": "12 Co at 2.63 to 2.96 Å and 3 Ti at 2.72 Å", "Ti2": "13 Co at 2.48 to 2.82 Å and 3 Ti at 2.93 Å", "Co1": "6 Co at 2.38 Å and 6 Ti at 2.77 Å [icosahedron]", "Co2": "7 Co (1 at 2.33 and 6 at 2.59 Å) and 7 Ti (1 at 2.48, 3 at 2.95 and 3 at 2.96 Å)", "Co3": "7 Co (2 at 2.32, 3 at 2.38 and 2 at 2.59 Å) and 5 Ti at 2.63 to 2.82 Å [icosahedron]"}, "lowest_mixture_of_other_formulas": [{"formula": "TiCo", "space_group": "Pm-3m", "share_of_atoms": 0.615, "formation_energy_eV_per_atom": -0.408, "structure_is_from": "the Materials Project"}, {"formula": "Co", "share_of_atoms": 0.385}], "energy_above_that_mixture_meV_per_atom": 80}, "run_times": {"relaxation_and_ground_state": ["The learned potential PET-OMat, first guess at the structure, which DFT may not use (13 atoms): 9 s on 4 vCPUs (AMD EPYC).", "r²SCAN single point (13 atoms, 64 k-points, spin-polarised): 1.7 min on 4 vCPUs (AMD EPYC 7571).", "r²SCAN single point (13 atoms, 338 k-points, spin-polarised, light settings): 4.9 min on 32 vCPUs (AMD EPYC).", "r²SCAN single point, 2 runs (13 atoms, 338 k-points, spin-polarised, light settings): 3.4 to 6.3 min each on 16 vCPUs (AMD EPYC).", "r²SCAN relaxation, 2 runs (13 atoms, 256 k-points, spin-polarised): 49 s (7 steps) and 69 s (6 steps) on 4 vCPUs (Intel Xeon 6975P-C).", "r²SCAN single point, 72 runs: from 21 s to 11 min (both of those: 13 atoms, 338 k-points, spin-polarised, light settings) on 4 vCPUs, summing to 2.9 h.", "r²SCAN single point, 5 runs (13 atoms, spin-polarised): from 14 s to 94 s (both of those: 338 k-points, light settings) on 16 vCPUs, summing to 3.3 min.", "r²SCAN single point (13 atoms, 338 k-points, spin-polarised, light settings): 5 s on one H100 GPU.", "r²SCAN single point, with its SCF unconverged, 3 runs (13 atoms, 338 k-points, spin-polarised, light settings): 23 to 45 min each on 4 vCPUs (Intel Xeon), summing to 93 min.", "r²SCAN single point with band energies (13 atoms, 578 k-points, bands at 154 k-points, spin-polarised): 1.7 min on 4 vCPUs (AMD EPYC).", "Together these used 24 vCPU-hours and 5 s of an H100."]}}